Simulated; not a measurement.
{"formula": "Sr4Rh2Ga3", "space_group": "C2/m", "property": "optical response and colour of a metal", "method": {"name": "r²SCAN", "program": "dft", "known_error": "In our tests on 21 metals, its reflectance near 633 nm missed the measured one by 4 percentage points in the median, but by 19 to 28 in copper, TiN and AuAl₂, and in an earlier test by 38 in VN."}, "notes": ["The spectrum is that of independent particles, without local fields or spin–orbit coupling. The free electrons' damping isn't calculated, but taken as 0.1 eV. The transitions between bands are smeared by 0.1 eV, and their lifetimes, which would smooth peaks and dips, are left out.", "A reflectance is a flat surface's at normal incidence, and the colour is that of its mirror reflection in daylight. They and ε are means over polarisations. The film is free-standing and has that mean ε, and the sunlight is AM1.5G. The sphere is far smaller than the wavelength, and a value for a range is a mean over photon energy.", "The lowest plasmon is taken as the first energy at which ε₁ rises through zero with an ε₂ under 2, or under 5 if that zero is sharp. The strongest peak of energy loss can lie far higher. Over 8 eV ε₁ often grazes zero, so the plasmon can be many eV wide, and another zero could have counted. Its energy hasn't been tested against measurement."], "values": {"unscreened_plasma_energy_of_free_electrons_eV": 3.0, "least_unscreened_plasma_energy_over_polarisations_eV": 2.49, "polarisation_of_plasmon_and_onset": "in the direction in which the crystal conducts best", "lowest_plasmon_eV": 10.77, "interband_onset_eV": null, "reflectance_percent": {"450 nm": 42, "550 nm": 46, "633 nm": 54, "650 nm": 56}, "permittivity_at_633_nm": {"ε1": -4.8, "ε2": 10}, "interband_ε2": {"0.5 eV": 51, "0.75 eV": 35, "1 eV": 34, "1.25 eV": 22, "1.5 eV": 16, "2 eV": 9.7, "3 eV": 7.9, "5 eV": 4.1}, "plasmonic_quality_−ε1/ε2_at_633_nm": 0.47, "colour_CIELAB": {"L*": 74, "a*": 5, "b*": 6, "C*": 8}, "sunlight_absorbed_by_an_opaque_piece_percent": 45, "daylight_through_a_10_nm_film_percent": 43, "width_of_hyperbolic_range_eV": 0.0, "absorption_of_a_small_sphere_in_water_um2_per_um3": {"400 to 700 nm": 26, "700 to 1350 nm": 7.1}, "mean_interband_ε2_from_800_to_2500_nm": 30}, "structure": {"cell": {"a": 16.901, "b": 3.995, "c": 7.587, "beta": 109.89}, "sites": [["Sr", "4i", 0.2279, 0, 0.1904], ["Sr", "4i", 0.4247, 0, 0.6114], ["Rh", "4i", 0.4173, 0, 0.0517], ["Ga", "2a", 0, 0, 0], ["Ga", "4i", 0.0998, 0, 0.7582]], "relaxed_in": "r²SCAN", "starting_structure": "a calculated one from the Alexandria database"}, "ground_state": {"method": "r²SCAN", "program": "dft", "energy_above_hull_meV_per_atom": 67, "magnetic_order": "none"}, "notes_on_the_results": {"notes": ["The free electrons' plasma energy is 3.00 eV (3.7 along b, 2.7 at 21° from c and 2.5 at 40° from a). The plasmon is given for light polarised in the direction in which the crystal conducts best. With the transitions between bands, the lowest plasmon lies at 10.77 eV, where that polarisation's ε₁ rises through zero and ε₂, with the free electrons' part, is 0.80.", "For light polarised in the direction in which the crystal conducts best, the ε₂ of the transitions between bands is already over 1 at 0.3 eV, the lowest energy that is looked at, so no onset is given. A clear window, in which it stays under 1 just above the plasmon, is looked for only where the plasmon lies under 5 eV.", "At 633 nm, by axis, ε is −8.8 + 11i along b, −4.1 + 11i at 10° from a and −1.6 + 9.0i nearly perpendicular to the ab plane. Depending on the polarisation, the reflectance runs from 45 to 64%, a contrast of 19 points.", "The absorption of a small sphere of it in water has no strong, clear peak between 0.5 and 5 eV, but rises to 103 μm² per μm³ by 5 eV. The sphere's plasmon needs ε₁ near −3.5 and a small ε₂.", "From 5.40 eV to 7.53 eV, ε₁ is negative for one polarisation and positive for another, and that is the widest of several such stretches. But to count as hyperbolic it has to be larger in size than ε₂ in both, and no such range is 0.05 eV wide. Within that stretch it comes nearest at 5.68 eV, where ε is −0.68 + 2.3i along b and 0.65 + 3.6i at 47° from a."]}, "run_times": {"this_property": ["r²SCAN single point with independent-particle optics (9 atoms, 288 k-points, 155 bands, k·p interpolation between the k-points): 49 s on 16 vCPUs (AMD EPYC)."]}}